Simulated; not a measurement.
{"formula": "LiN3", "space_group": "C2/m", "property": "infrared spectrum", "method": {"name": "r²SCAN, from the harmonic vibrations at Γ and the Born charges", "program": "dft", "known_error": "In our tests of r²SCAN on 200 measured infrared and Raman lines of 41 crystals, half of the frequencies were within 1.6% and nine in ten within 7%, soft ones worst, but no intensity was compared with a measurement."}, "notes": ["Only a few kinds of bond are examined in naming a mode's motion, so it may also stretch others.", "The lines are at their harmonic, transverse frequencies. Stability away from Γ wasn't calculated. Intensities are areas, averaged over directions and for a mole of the formula as it's written. A relative one has the largest as 100, and is null where symmetry forbids the line. Brackets give the direction of the field that is absorbed. Only the main shares of the kinetic energy are given.", "The remaining notes are on the crystal's structure and ground state.", "r²SCAN makes azides too stable beside N₂. So an azide can seem stable though the real one would release energy by giving off N₂.", "The gap in r²SCAN is typically 20 to 30% too narrow, by our tests."], "structure": {"cell": {"a": 5.541, "b": 3.296, "c": 4.849, "beta": 105.03}, "sites": [["Li", "2a", 0, 0, 0], ["N", "2d", 0, 0.5, 0.5], ["N", "4i", 0.3849, 0, 0.2605]], "relaxed_in": "r²SCAN", "starting_structure": "a calculated one from the Materials Project"}, "values": {"infrared_active_lines": 6, "strongest_line_cm-1": 2215, "its_intensity_km_per_mol": 1276, "total_intensity_km_per_mol": 2325, "highest_polar_longitudinal_frequency_cm-1": 2302, "lines": [{"frequency_cm-1": 115, "symmetry": "Bg", "relative_intensity": null, "raman_active": true, "kinetic_energy": "N 100%", "motion": "turns N₃ groups"}, {"frequency_cm-1": 181, "symmetry": "Ag", "relative_intensity": null, "raman_active": true, "kinetic_energy": "N 100%", "motion": "turns N₃ groups"}, {"frequency_cm-1": 204, "symmetry": "Au (∥ b)", "relative_intensity": 15, "raman_active": false, "kinetic_energy": "Li 86%"}, {"frequency_cm-1": 216, "symmetry": "Bu (⊥ b)", "relative_intensity": 17, "raman_active": false, "kinetic_energy": "Li 86%"}, {"frequency_cm-1": 297, "symmetry": "Bu (⊥ b)", "relative_intensity": 47, "raman_active": false, "kinetic_energy": "Li 85%"}, {"frequency_cm-1": 652, "symmetry": "Au (∥ b)", "relative_intensity": 2, "raman_active": false, "kinetic_energy": "N 100%", "motion": "bends N₃ groups"}, {"frequency_cm-1": 657, "symmetry": "Bu (⊥ b)", "relative_intensity": 2, "raman_active": false, "kinetic_energy": "N 100%", "motion": "bends N₃ groups"}, {"frequency_cm-1": 1406, "symmetry": "Ag", "relative_intensity": null, "raman_active": true, "kinetic_energy": "N 100%", "motion": "stretches N–N symmetrically"}, {"frequency_cm-1": 2215, "symmetry": "Bu (⊥ b)", "relative_intensity": 100, "raman_active": false, "kinetic_energy": "N 100%", "motion": "stretches N–N antisymmetrically"}]}, "ground_state": {"method": "r²SCAN", "program": "dft", "energy_above_hull_meV_per_atom": 52, "magnetic_order": "none"}, "notes_on_the_results": {"notes": ["By symmetry, the optical modes are 2Ag + Bg, seen in Raman spectra alone; and 2Au + 4Bu, seen in infrared spectra alone.", "The Born charges, as means over directions and each element's atoms, are 1.32 for Li and −0.44 for N. A line's dipole needn't follow from the mean Born charges, since their principal values run from 1.07 to 1.80 for Li and from −2.41 to 3.03 for N."]}, "run_times": {"this_property": ["r²SCAN DFPT Γ-point phonons, permittivity and Born charges with their ground state (4 atoms, 196 k-points, further k-points of its own for the field's response): 13 s on 4 vCPUs (AMD EPYC)."]}}